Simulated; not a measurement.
{"formula": "La2CoGa4Sn2", "space_group": "I4/mmm", "property": "magnetic moments under pressure", "method": {"name": "r²SCAN, from cells of slightly less and more volume with the shape and atoms relaxed, at 0 K", "program": "dft", "known_error": "In our tests of r²SCAN on three strongly magnetic metals, the net moment's fall with pressure was within 12% of the measured one in two of them, but three times too small in YFe₂, and in 29 crystals whose d ln m/d ln V was 1 or more, another meta-GGA found no magnetic order in half, and typically differed by a factor of two in the rest."}, "notes": ["The values leave out spin–orbit coupling.", "The remaining notes are on the crystal's structure and ground state.", "r²SCAN puts the magnetic metals Cr, Fe and Co too low in energy beside many of their compounds, so one that has been made can seem unstable, most of all where that element is among its competing phases."], "caution": "The crystal's structure or ground state is in some doubt; see the notes after the results.", "structure": {"cell": {"a": 6.515, "c": 9.132}, "sites": [["La", "4d", 0, 0.5, 0.25], ["Co", "2a", 0, 0, 0], ["Ga", "8h", 0.2715, 0.2715, 0], ["Sn", "4e", 0, 0, 0.2839]], "relaxed_in": "r²SCAN", "starting_structure": "a calculated one from the Alexandria database"}, "values": {"log_moment_slope_with_log_volume": 4.14, "hydrostatic_bulk_modulus_GPa": 69.4}, "ground_state": {"method": "r²SCAN", "program": "dft", "energy_above_hull_meV_per_atom": 113, "magnetic_order": "antiferromagnetic"}, "notes_on_the_results": {"notes": ["With 2% less and more volume (steps of 0.02 in ln V), and the shape and atoms relaxed, in the same magnetic order, the pressure changes by +1.44 and −1.33 GPa, which is a bulk modulus of 69.4 GPa. Each 1% of volume changes a by 0.33% and c by 0.33%.", "The integral of the spin density's size, which is 0.21 μB per atom, changes by −9.24% when squeezed and by +7.32% when stretched, so d ln m/d ln V is 4.14.", "The remaining notes are on the crystal's structure and ground state.", "Only some starts reach its moments, and DFT often gives such a metal moments that the real one lacks, so this one's may not be real."]}, "run_times": {"this_property": ["r²SCAN relaxation in a fixed cell, 6 runs (18 atoms, 256 k-points, spin-polarised): from 27 s (2 steps) to 1.8 min (3 steps) on 16 vCPUs, summing to 5.4 min."]}}